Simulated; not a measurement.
{"property": "capture of carriers at a defect's level", "host": "wurtzite GaN", "formula": "GaN", "space_group": "P6_3mc", "defect": "Si on a site of N", "symbol": "Si_N", "level": "(+1/0)", "series": ["Capture at the levels of Si_N in wurtzite GaN", "Capture at the (+1/0) level of Si_N in wurtzite GaN, alone and with a neighbouring defect", "Capture at the (+1/0) level of defects on a site of N in wurtzite GaN", "Capture at the (+1/0) level of Si on an anion's site, in several hosts"], "method": "Every value is calculated by DFT, and not measured, in our plane-wave PAW DFT code. Each is under its method's name: the screened hybrid HSE06; DD-r²SCAN, which is r²SCAN with a share of 1/ε∞ = 0.184 of unscreened exact exchange; the middle-range hybrid HISS; or plain r²SCAN, whose gap is too narrow. The cell has 156 sites, on r²SCAN's lattice, with one mean-value k-point and smooth cutoffs centred on 480 eV (HSE06 and HISS) and 510 eV (DD-r²SCAN and r²SCAN). Each charge's start came from a search of many sites, shapes and spins in r²SCAN and HSE06. HSE06 relaxed those starts. To find two states that a downhill path joins, one charge's structure is then given the other charge and relaxed. Each method relaxed both states at those spins, and followed each along the line through the minima, with closed shells kept unpolarised. Lower electronic states were searched for at both minima's structures, and not at the other points. The points take a looser SCF tolerance than the default, which moved a test's energy by under 0.2 meV. Where the carrier leaves its orbital on the defect, the difference of the two curves is extended as a straight line. Levels have Kumagai and Oba's correction (Phys. Rev. B 89, 195205), and count from that method's own band edges. The ions beyond the cell are added, as a second vibration that a point charge displaces, to the relaxation energies, Huang–Rhys factors, light, barriers and cross-sections. Cross-sections follow Alkauskas, Yan and Van de Walle (Phys. Rev. B 90, 075202), on each method's anharmonic curves. All take HSE06's electron–phonon coupling with the bands within 26 meV of the edge, uncorrected for the cell's charge, and a point charge's Sommerfeld factor at HSE06's harmonic mean mass. That analysis is by our own code. There is no spin–orbit coupling, dispersion term, vibrational entropy or narrowing of the gap by vibrations.", "lab_check": {"result": "This kind missed most of the marks that were set before it was compared with measurements. Only its levels passed. The figures are HSE06's, mostly for Si, Ge and GaN, and no gate oxide or silicon nitride was checked.", "levels": "Passed in HSE06 and DD-r²SCAN, and missed in the other two. 55 of 57 were found, and missed by 0.13 eV on average (10% of the gap), and by up to 0.67. DD-r²SCAN's missed by 0.13, HISS's by 0.18 and r²SCAN's by 0.28. Differences within a host missed by 0.14 eV, which is 90% of their mean size, though those over 0.2 eV had the right sign in 93% of pairs. The only three in oxides (Ga₂O₃ and ZnO) were all about 0.4 eV too shallow (34 to 71% of their depth). HSE06's gaps of GaN and AlN are 8% too narrow, and the other hybrids' 5 to 16% too wide. Oxides' gaps may be further off.", "relaxation_energies": "Missed. 20 were too large by 0.17 eV on average (53% of the measured mean), as an offset and not a factor, and the other hybrids' were larger still. In GaN about 0.07 eV of that comes from how the measured ones are defined. Changes within a host were good to 28%, and those over 0.1 eV had the right sign in 96% of pairs. Ten phonon energies were 37% too low, largely as they leave out the ions beyond the cell.", "light": "Missed. All 16 energies were too low, by 0.45 eV on average (17%; DD-r²SCAN's missed by 12% and HISS's by 11%) and by up to 1.3 in ZnO, though changes over 0.2 eV within a host all had the right sign. Ten widths in GaN were within 11% on average, but their order was unreliable.", "cross_sections": "Missed badly. 30 of 44 got a value. The 16 that release under three times their relaxation energy were off by a median factor of 10, and by up to 10⁵. The other 14 were off by a median factor of about 6,000, and by up to 10¹⁰ or more, nearly all too low, as were all 7 at attractive centres.", "barriers": "Missed. The cross-sections' own had a value for only 11, which missed by 0.02 eV on average, or as much as their size. Of the 16 classical barriers on the curves, 8 were under 0.1 eV, and the rest were 0.12 to 2.3 eV. So a high barrier or a small cross-section here doesn't show that the real capture is slow."}, "known_error": "A random sample, of 69 levels of 25 defects, was repeated in HSE06 in a cell about twice as large, at one k-point. In gaps over 2 eV the levels moved by 0.3% of the gap on average, the relaxation energies by 1.5% of their mean and the barriers by 5% of theirs. In narrower gaps those were 1.3%, 7% and 27%, the last mostly in a few cases. Cross-sections typically moved under twofold, but at worst by over 10⁵ (in Ge). By the later, fuller set of those repeats, about one in nine distances between the minima, and one in seven Huang–Rhys factors, moved by 10% or more. Searching 26 crossings in all coordinates changed their barriers by about 20% of their mean, and lowered 5 by over 0.1 eV. In a small cell, VASP's HSE06 repeated 172 sums of the two relaxation energies to 0.3% of their mean in the wider gaps, and to 0.5% in the narrower. In one more it ended in another electronic state, and was 55% higher. A barrier that rests on an extended curve is rough. Searching 47 defects again, with three times the random moves, found a state that was over 0.1 eV lower at 5 of their 154 stable charges (3%), all in oxides.", "definitions": "Q is the mass-weighted distance along the straight line from the higher charge's minimum (x = 0) to the lower's (x = 1). A charge's relaxation energy is its energy at the other's structure above its own minimum. Its phonon energy is from the cell's curvature along Q about that minimum, and its Huang–Rhys factor counts the phonons in its relaxation. A barrier on the curves is the least classical energy at which the two states meet, with the carrier at its band's edge. Tunnelling or a crossing off the line can make a real activation energy far lower, and a repulsive centre's field adds to it. Marcus's is (released − λ)²/4λ, for the mean relaxation energy λ, where the two are within twofold. A capture is inverted if it releases more than the final charge's relaxation energy. Light's energies are vertical ones, between the level and that band's edge. They're given where they lie in the gap and both charges keep the carrier on the defect, and don't show that it glows. A width is at half height, for a Gaussian. It takes one vibration along the line for all those in the cell, and so is narrower than they would give wherever soft and stiff ones both take part. A cross-section is for direct capture by many phonons alone, into one final structure, and is the coefficient over √(3kT/m), with the density-of-states mass. It leaves out capture through excited or hydrogen-like states, other vibrations, Auger capture and light, so a real one can be far larger. The carrier is taken to be in its band, though many oxides trap holes by themselves. A host's atom between the sites, with an empty site beside it, has sometimes just swung aside by about 1 Å, with its bonds whole. A small v is a vacancy.", "notes_with_values_in_HSE06_unless_they_name_another_method": ["Some of these results are doubtful; see the notes after them."], "band_gap_eV": {"HSE06": 3.21, "DD-r²SCAN": 3.69, "HISS": 4.06, "r²SCAN": 2.36}, "level_above_valence_band_eV": {"HSE06": 1.21, "DD-r²SCAN": 1.41, "HISS": 1.52, "r²SCAN": 0.71}, "distance_between_the_minima_u½Å": {"HSE06": 1.55, "DD-r²SCAN": 1.55, "HISS": 1.6, "r²SCAN": 1.61}, "longest_move_of_an_atom_Å": {"HSE06": 0.1, "DD-r²SCAN": 0.1, "HISS": 0.09, "r²SCAN": 0.1}, "part_of_each_relaxation_energy_from_ions_beyond_the_cell_eV": 0.14, "states": [{"charge": 1, "net_spin_μB": 2, "structure_in_HSE06": "One Si lies on a 4-fold site of N, with 4 Ga at 2.24 to 2.33 Å.", "relaxation_energy_eV": {"HSE06": 0.51, "DD-r²SCAN": 0.52, "HISS": 0.57, "r²SCAN": 0.43}, "phonon_energy_meV": {"HSE06": 35, "DD-r²SCAN": 36, "HISS": 37, "r²SCAN": 31}, "Huang_Rhys_factor": {"HSE06": 12.0, "DD-r²SCAN": 12.0, "HISS": 13.0, "r²SCAN": 11.0}}, {"charge": 0, "net_spin_μB": 1, "structure_in_HSE06": "One Si lies on a 4-fold site of N, with 4 Ga at 2.22 to 2.31 Å.", "relaxation_energy_eV": {"HSE06": 0.55, "DD-r²SCAN": 0.56, "HISS": 0.63, "r²SCAN": 0.49}, "phonon_energy_meV": {"HSE06": 38, "DD-r²SCAN": 39, "HISS": 41, "r²SCAN": 34}, "Huang_Rhys_factor": {"HSE06": 12.0, "DD-r²SCAN": 12.0, "HISS": 13.0, "r²SCAN": 12.0}}], "electron_capture": {"reaction": "Si_N(+1) + e⁻ → Si_N(0)", "centre": "attractive", "energy_released_eV": {"HSE06": 2.01, "DD-r²SCAN": 2.28, "HISS": 2.54, "r²SCAN": 1.66}, "barrier_rests_on_an_extended_curve_in": "HSE06, DD-r²SCAN, HISS and r²SCAN", "Marcus's_barrier_eV": {"HSE06": 1.03, "DD-r²SCAN": 1.4, "HISS": 1.57, "r²SCAN": 0.78}, "emitted_light_eV": {"HSE06": 1.46, "DD-r²SCAN": 1.72, "HISS": 1.91, "r²SCAN": 1.17}, "its_width_at_0_K_eV": {"HSE06": 0.39, "DD-r²SCAN": 0.4, "r²SCAN": 0.37}, "absorbed_light_that_frees_the_carrier_eV": {"HSE06": 2.51, "DD-r²SCAN": 2.8, "HISS": 3.11, "r²SCAN": 2.09}, "doubts_on_the_cross_section": "In HSE06 the capture releases over three times its relaxation energy, where one vibration gives far too little, and other routes usually take over. The coupling along the line is very weak, as it is where symmetry forbids it, so other vibrations, or a band just past the edge, may carry the capture. An attractive centre often captures much faster through its hydrogen-like states.", "direct_multiphonon_cross_section_at_300_K_cm²": {"HSE06": 2e-24, "DD-r²SCAN": "under 1e-24", "HISS": "under 1e-24", "r²SCAN": 2.1e-22}, "in_HSE06": {"coupling_eV_per_u½Å": 0.0014, "coupling_taken_at": "Si_N(0)", "Sommerfeld_factor_at_300_K": 7.4, "coefficient_at_300_K_cm³_per_s": 5.3e-17, "cross_section_cm²": {"150 K": "under 1e-24", "450 K": 1.8e-23}, "its_activation_energy_near_300_K_eV": 0.11}}, "hole_capture": {"reaction": "Si_N(0) + h⁺ → Si_N(+1)", "centre": "neutral", "energy_released_eV": {"HSE06": 1.21, "DD-r²SCAN": 1.41, "HISS": 1.52, "r²SCAN": 0.71}, "barrier_rests_on_an_extended_curve_in": "HSE06, DD-r²SCAN, HISS and r²SCAN", "barrier_on_the_curves_eV": {"r²SCAN": 0.04}, "Marcus's_barrier_eV": {"HSE06": 0.22, "DD-r²SCAN": 0.35, "HISS": 0.35, "r²SCAN": 0.03}, "emitted_light_eV": {"HSE06": 0.7, "DD-r²SCAN": 0.9, "HISS": 0.95, "r²SCAN": 0.28}, "its_width_at_0_K_eV": {"HSE06": 0.37, "DD-r²SCAN": 0.38, "HISS": 0.4}, "absorbed_light_that_frees_the_carrier_eV": {"HSE06": 1.76, "DD-r²SCAN": 1.98, "HISS": 2.15, "r²SCAN": 1.2}, "direct_multiphonon_cross_section_at_300_K_cm²": {"HSE06": 5.9e-17, "DD-r²SCAN": 3.8e-18, "HISS": 3e-18, "r²SCAN": 5.7e-15}, "its_range_among_the_hybrids_in_decades": 1.3, "in_HSE06": {"coupling_eV_per_u½Å": 0.035, "coupling_taken_at": "Si_N(+1)", "Sommerfeld_factor_at_300_K": 1.0, "coefficient_at_300_K_cm³_per_s": 5.9e-10, "cross_section_cm²": {"150 K": 3.8e-17, "450 K": 1.1e-16}, "its_activation_energy_near_300_K_eV": 0.03}}, "agreement_between_methods": {"the_level_lies": {"in the gap's lower half": "HSE06, DD-r²SCAN, HISS and r²SCAN"}, "the_lower_barrier_on_the_curves_is": {"the hole's": "HSE06, DD-r²SCAN, HISS and r²SCAN"}, "the_electron's_capture_is": {"inverted": "HSE06, DD-r²SCAN, HISS and r²SCAN"}, "the_hole's_capture_is": {"inverted": "HSE06, DD-r²SCAN, HISS and r²SCAN"}, "range_of_λ_among_the_hybrids_as_percent_of_its_mean": 13}, "atoms_in_HSE06": {"orbital_that_takes_the_carrier": "By Löwdin's projections at x = 0.5 and one k-point, which can make like atoms differ, it has 41% on Si1 (mostly p), 9% on Ga4 (mostly p), 8% on Ga3 (mostly p), 7% on N2 (mostly p) and 7% on N1 (mostly p), and 6% on the half of the atoms that is furthest from the defect.", "bonds_and_near_distances_that_change_most_Å_from_+1_to_0": ["Ga4–Si1 2.329 → 2.225", "Ga3–Si1 2.328 → 2.234", "N4–Ga3 1.917 → 1.962", "Ga6–N2 1.957 → 1.912", "Ga4–N3 1.918 → 1.962", "N1–Ga5 1.956 → 1.913"], "columns": "atom | place at x = 0, in Å from the defect's middle | move to x = 1, in Å | moments at x = 0 and 1, in μB | Bader charges likewise", "nearest_atoms": ["Si1 | 0.00 0.00 0.00 | -0.03 -0.02 0.04 | 0.70 0.34 | -0.37 -0.46", "Ga1 | 0.00 0.00 -2.24 | 0.01 0.00 0.05 | 0.03 0.01 | 1.38 1.31", "Ga2 | 1.86 1.07 0.89 | -0.02 0.00 -0.02 | 0.15 0.16 | 1.40 1.38", "Ga3 | -1.87 1.07 0.89 | 0.08 0.02 -0.04 | 0.15 0.05 | 1.41 1.30", "Ga4 | -0.01 -2.15 0.89 | 0.05 0.06 -0.05 | 0.15 0.04 | 1.41 1.29", "N1 | -1.62 2.79 0.08 | -0.04 0.07 0.00 | 0.07 0.00 | -1.65 -1.68", "N2 | 1.61 -2.80 0.08 | 0.04 -0.07 0.00 | 0.07 0.00 | -1.65 -1.68", "N3 | -1.62 -2.80 0.08 | 0.01 -0.02 0.01 | 0.07 0.04 | -1.65 -1.67", "N4 | -3.24 0.00 0.08 | 0.00 0.02 0.01 | 0.07 0.05 | -1.65 -1.66", "Ga5 | -3.22 3.72 0.72 | -0.01 0.01 0.00 | 0.01 0.00 | 1.68 1.69", "Ga6 | 1.62 -4.65 0.72 | 0.01 -0.02 0.00 | 0.01 0.00 | 1.69 1.69"]}, "curves_in_HSE06": {"columns": "x | Q in u½Å | the cell's energy in eV above its own minimum, of Si_N(+1) | of Si_N(0). Brackets mark a point that the curve leaves out, as one charge's electrons are changing their state there or before it, and a dash one that wasn't obtained.", "points": ["-2.84 | -4.41 | 2.583 | –", "-2.05 | -3.18 | 1.388 | –", "-1.32 | -2.05 | 0.591 | –", "-0.63 | -0.97 | 0.136 | (0.826)", "0.00 | 0.00 | 0.000 | 0.406", "0.25 | 0.39 | 0.022 | 0.231", "0.50 | 0.78 | 0.090 | 0.104", "0.75 | 1.16 | 0.203 | 0.026", "1.00 | 1.55 | 0.363 | 0.000", "1.58 | 2.45 | (0.747) | 0.145", "2.17 | 3.36 | – | 0.607", "2.77 | 4.29 | – | 1.405", "3.39 | 5.25 | – | 2.603"]}, "host_crystal": {"primitive_cell_Å": ["3.1839 0.0000 0.0000", "-1.5920 2.7574 0.0000", "0.0000 0.0000 5.1846"], "supercell_matrix": [[3, -1, 1], [-2, -3, 2], [1, -2, -2]], "nearest_image_Å": 12.6, "means_over_directions_in_r²SCAN": {"optical_permittivity": 5.43, "static_permittivity": 9.95, "mean_longitudinal_optical_phonon_meV": 91}, "masses_of_one_band_and_valley_in_HSE06": {"electron": {"density_of_states": 0.2, "harmonic_mean": 0.2}, "hole": {"density_of_states": 1.4, "harmonic_mean": 0.51}}}, "notes_on_the_results": {"notes_with_values_in_HSE06_unless_they_name_another_method": ["Si_N(+1) is never the lowest charge (a negative U), by at least 0.02 eV: +5 and 0 are equal at 1.23 eV from the valence band's edge.", "The search for starts, in HSE06 or r²SCAN, met a state well under its own lowest Si_N(+1), at this charge or another, in which the host had rearranged further or another defect had formed. That state wasn't taken as a start.", "In HISS and r²SCAN the carrier changes its orbital on the defect between the minima. The curves keep to one orbital, so barriers beyond that change are less sure."]}, "run_times": ["HSE06 relaxation and search for lower electronic states in our DFT code, 3 runs (156 atoms): 25 to 46 s each on one H100.", "HSE06 in our DFT code: both charges' relaxations, the points of both curves, and the searches for lower electronic states (156 atoms): 250 s on one H100.", "HSE06 relaxation of the perfect supercell, and band edges in the primitive cell, in our DFT code (156 atoms): 19 s on one H200.", "HSE06 electron–phonon couplings with the band edges in our DFT code (156 atoms): 165 s on one H100.", "DD-r²SCAN in our DFT code: both charges' relaxations, the points of both curves, and the searches for lower electronic states (156 atoms): 308 s on one H100.", "DD-r²SCAN relaxation of the perfect supercell, and band edges in the primitive cell, in our DFT code (156 atoms): 17 s on one H200.", "HISS in our DFT code: both charges' relaxations, the points of both curves, and the searches for lower electronic states (156 atoms): 311 s on one H100.", "HISS relaxation of the perfect supercell, and band edges in the primitive cell, in our DFT code (156 atoms): 28 s on one H200.", "r²SCAN in our DFT code: both charges' relaxations, the points of both curves, and the searches for lower electronic states (156 atoms): 2,893 s on 32 vCPUs (Intel Xeon).", "r²SCAN relaxation of the perfect supercell, and band edges in the primitive cell, in our DFT code (156 atoms): 12 s on one H200."]}